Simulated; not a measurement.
{"material": "amorphous Nb₃₅Ti₃₅Ta₃₀ oxide", "nominal_atomic_percent": {"Nb": 10.53, "O": 69.92, "Ta": 9.02, "Ti": 10.53}, "how_its_cells_were_made": "The learned potential PET-MAD-S 1.6 cooled 6 melts of about 102 atoms (starting temperature 4100 to 4500 K) at 90 to 99 K/ps, with its pressure corrected to DFT's, to 45% of their starting temperature, and then to 300 K in a few ps. VASP, in r²SCAN+rVV10 without spin, then relaxed each glass's atoms and volume at 0 K. Springs kept the hot anions from pairing. So fast a quench leaves more disorder than a real glass has, and the composition may really crystallise or unmix.", "cells": 6, "density": {"method": "The volume that VASP's r²SCAN+rVV10 gave after the learned potential's quench.", "known_error": "It was 4% from the measured density (root mean square) in 45 oxide glasses and dense films.", "g_per_cm3": 5.28}, "thermal_conductivity": {"method": "Calculated by the harmonic theory of Allen and Feldman, in r²SCAN+rVV10 without spin, by our plane-wave PAW DFT code. That relaxed each cell's atoms again at its volume, to 0.003 eV/Å, and found its force constants by perturbation theory, at 500 eV and Γ. They were interpolated to 4×4×4 wavevectors, with the long-ranged forces of the Born charges. A mode's diffusivity sums its couplings to the others by the heat flux, and we gave that sum's delta function a Gaussian's standard deviation of 1.1 to 1.2 meV, which is four spacings of the lower half of the modes. The modes have Bose–Einstein statistics, and the structure is frozen at every temperature. Anharmonicity, the long free paths of sound waves, any electrons' heat and a film's interfaces are left out.", "known_error": "It usually reads low, and it failed its check on films. For about 55 bulk oxide glasses at room temperature, it gave a median 0.8 of the measured value, and 0.65 to 1.1 for eight in ten. About a quarter of those were measured as diffusivities, which we multiplied by our own heat capacities. For 19 oxide and nitride films the median was 0.8 too, but that range was 0.5 to 1.6, and it predicted the changes between one laboratory's films no better than assuming none. In–Zn and In–Ga–Zn oxides read 0.45 to 0.75, and no oxide of Hf or Zr could be checked. Other temperatures are nearly unchecked, and the cold values can be much lower still, as Si₃N₄'s was at 100 K.", "numerical_tests": "In tests on three to fourteen oxide cells each, other k-points, a higher cutoff or HSE06 moved the value at 300 K by under 2%. Twice the atoms moved Al₂O₃'s by 2%, and SiO₂'s by −1 ± 8%. VASP's force constants, with our own sum, agreed within 3% in two cells.", "cautions": ["Some of these results are doubtful; see the notes after them."], "at_300_k_w_per_m_k": 0.829, "its_standard_error_over_the_cells": 0.01, "by_cell_at_300_k_w_per_m_k": {"1": 0.818, "2": 0.847, "3": 0.848, "4": 0.832, "5": 0.784, "6": 0.843}, "thermal_diffusivity_at_300_k_mm2_per_s": 0.363, "by_temperature_w_per_m_k": {"100 K": 0.408, "150 K": 0.569, "200 K": 0.685, "250 K": 0.768, "300 K": 0.829, "400 K": 0.908, "500 K": 0.954, "600 K": 0.982}, "notes_on_the_results": {"cautions": ["In cell 6, some interpolated modes away from Γ are imaginary, and are left out."]}}, "minimum_thermal_conductivity": {"method": "Cahill and Pohl's formula, for comparison, with the speeds of sound from Voigt's averages of VASP's r²SCAN+rVV10 elastic constants. For those a learned potential proposed how the ions follow a strain.", "known_error": "For about 75 oxides and nitrides, the value at 300 K was a median 1.0 times the measured one, and 0.7 to 1.6 for eight in ten. Such cells' Young's moduli average about a fifth under the measured ones, so the speeds are probably a tenth low.", "longitudinal_and_transverse_speeds_km_per_s": [4.74, 2.59], "at_300_k_w_per_m_k": 0.89, "at_high_temperature_w_per_m_k": 0.98}, "thermodynamics": {"method": "Our harmonic sums over the same r²SCAN+rVV10 modes of our DFT code, at constant volume.", "known_error": "They weren't checked against measurements. They leave out anharmonicity, expansion, the glass transition and the configurational entropy.", "heat_capacity_j_per_g_k": {"100 K": 0.174, "150 K": 0.266, "200 K": 0.337, "250 K": 0.392, "300 K": 0.432, "400 K": 0.486, "500 K": 0.517, "600 K": 0.537}, "vibrational_entropy_at_300_k_j_per_k_and_mole_of_atoms": 19.0, "zero_point_energy_mev_per_atom": 72.8}, "vibrations": {"method": "Our sums over the same harmonic r²SCAN+rVV10 modes and Allen–Feldman diffusivities of our DFT code, with the cells pooled. A participation ratio is 1 where all atoms share a mode's energy equally.", "known_error": "They weren't checked against measurements. In four cells of various glasses, VASP's wavenumbers agreed within about 5 cm⁻¹ (root mean square). So small a cell describes the lowest band poorly, and overstates a localised mode's participation ratio.", "columns": ["per cent of the modes", "their mean diffusivity in mm²/s", "per cent of the conductivity at 300 K", "their mean participation ratio at Γ", "per cent of the infrared intensity at Γ, by the Born charges of every cell"], "by_wavenumber_per_cm": {"0 to 100": [8.6, 0.592, 18.8, 0.26, 0.7], "100 to 200": [16.5, 0.423, 25.0, 0.41, 4.6], "200 to 300": [17.6, 0.374, 22.0, 0.44, 13.9], "300 to 400": [14.2, 0.312, 13.3, 0.41, 14.1], "400 to 500": [13.0, 0.252, 8.5, 0.34, 16.2], "500 to 600": [9.6, 0.233, 4.9, 0.27, 19.8], "600 to 700": [8.7, 0.244, 3.8, 0.24, 19.3], "700 to 800": [3.8, 0.243, 1.3, 0.2, 5.8], "800 to 900": [4.1, 0.352, 1.6, 0.24, 3.2], "900 to 1000": [3.8, 0.247, 0.8, 0.14, 2.3], "1000 to 1100": [0.1, 0.035, 0.0, 0.08, 0.0]}}, "dielectric_response": {"method": "Perturbation theory in r²SCAN+rVV10 by our DFT code, on a shifted 2×2×2 mesh, with the ions' part from the harmonic modes at Γ. One soft mode can dominate that part in a cell, so these are medians over every cell.", "known_error": "These weren't themselves checked against measurements. In 356 oxide cells both constants were a median 2% above those of a method in VASP, whose static constant erred by about 25% against measured oxides. That one was 1.6 to 1.8 times too high for five of nine films with much La or Zr, and only 0.4 to 0.6 of the four highest measured constants, those of Nb₂O₅, SrTa₂O₆, LaLuO₃ and a bismuth borate.", "electronic_dielectric_constant": 4.84, "static_dielectric_constant": 25.2, "mean_born_charges_e": {"Nb": 6.34, "O": -2.58, "Ta": 6.52, "Ti": 5.3}}, "run_times": ["r²SCAN+rVV10 relaxation, perturbation theory with a field and Allen–Feldman sums in our DFT code, 6 runs (100 to 103 atoms): 540 to 721 s each on 16 vCPUs (AMD EPYC)."]}